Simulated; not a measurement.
{"formula": "SrAg2SnSe3S", "space_group": "P1", "property": "band gap", "method": {"name": "HSE06, without phonons or spin–orbit coupling, but for the values that name the coupling", "program": "dft", "known_error": "In our tests on 80 compounds of Cu or Ag, HSE06 missed the measured gap by 0.35 eV on average, and was usually too narrow."}, "notes": ["The change that spin–orbit coupling makes to the gap is from HSE06 made self-consistent with it.", "Coordinates of k are in the reciprocal axes of the conventional cell."], "values": {"band_gap_eV": 0.72, "gap_type": "indirect", "valence_top_at": "zone-boundary point k = (−0.5, 0.5, 0.5)", "conduction_bottom_at": "Γ", "least_direct_gap_eV": 1.21, "least_direct_gap_at": "zone-boundary point k = (−0.5, 0.5, 0.5)", "band_gap_with_spin_orbit_eV": 0.72, "least_direct_gap_with_spin_orbit_eV": 1.21}, "structure": {"cell": {"a": 6.435, "b": 6.463, "c": 6.484, "alpha": 104.26, "beta": 111.33, "gamma": 113.18}, "sites": [["Ag", "1a", 0, 0, 0], ["Ag", "1a", 0.0037, 0.6145, 0.647], ["Sr", "1a", 0.5048, 0.8215, 0.3325], ["Sn", "1a", 0.4916, 0.3194, 0.8288], ["Se", "1a", 0.4995, 0.9376, 0.854], ["Se", "1a", 0.5004, 0.3449, 0.4483], ["Se", "1a", 0.9067, 0.7069, 0.2103], ["S", "1a", 0.1046, 0.2967, 0.8168]], "relaxed_in": "r²SCAN+rVV10", "starting_structure": "a calculated one from the Open Quantum Materials Database"}, "ground_state": {"method": "r²SCAN+rVV10", "program": "dft", "energy_above_hull_meV_per_atom": 19, "band_gap_eV": 0.25, "band_gap_with_spin_orbit_eV": 0.25, "magnetic_order": "none"}, "run_times": {"this_property": ["HSE06 single point with band energies, 2 runs (8 atoms): 26 s (3×3×3 k-mesh, bands at 1 k-point) and 70 s (100 k-points, bands at 2 k-points) on 16 vCPUs (AMD EPYC).", "HSE06 single point (8 atoms, 100 k-points): 3.3 min on 16 vCPUs (AMD EPYC).", "HSE06+SOC single point with band energies (8 atoms, 3×3×3 k-mesh, bands at 1 k-point): 2.8 min on 16 vCPUs (AMD EPYC).", "Together these used 2.0 vCPU-hours."]}}